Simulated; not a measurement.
{"formula": "SbF4", "space_group": "P2_1/c", "property": "electric field gradients and quadrupole couplings", "method": {"name": "r²SCAN+rVV10", "program": "dft", "known_error": "In our tests on 74 crystals, 83 quadrupole couplings of various elements lay typically 10% from the measured ones, and within 25% four times in five, though small ones can be far off."}, "notes": ["The gradients are for atoms at rest. Vzz is the tensor's principal value of largest size. A coupling is the size of eQVzz/h, for the isotope's tabulated quadrupole moment Q (Stone, IAEA, INDC(NDS)-0833, 2021). A site's number counts its element's sites in the structure's order.", "Spin–orbit coupling is left out, which can move the gradients at and beside Sb. In our tests it moved some heavy elements' by next to nothing, and Bi's in Bi₂Se₃ by over half.", "The remaining notes are on the crystal's structure and ground state.", "The gap of a halide in r²SCAN+rVV10 is typically 25 to 35% too narrow, by our tests."], "caution": "Some of these results are doubtful; see the notes after them.", "structure": {"cell": {"a": 9.214, "b": 11.864, "c": 11.575, "beta": 107.39}, "sites": [["Sb", "4e", 0.1013, 0.1522, 0.3493], ["Sb", "4e", 0.2558, 0.0737, 0.0575], ["Sb", "4e", 0.2773, 0.6628, 0.9589], ["Sb", "4e", 0.304, 0.0956, 0.7087], ["F", "4e", 0.1075, 0.1744, 0.9558], ["F", "4e", 0.1297, 0.6922, 0.0376], ["F", "4e", 0.142, 0.5515, 0.4878], ["F", "4e", 0.1437, 0.0789, 0.174], ["F", "4e", 0.1477, 0.2015, 0.742], ["F", "4e", 0.1469, 0.5391, 0.8735], ["F", "4e", 0.1526, 0.1101, 0.5417], ["F", "4e", 0.1748, 0.7546, 0.8272], ["F", "4e", 0.173, 0.5219, 0.2307], ["F", "4e", 0.3167, 0.158, 0.3991], ["F", "4e", 0.3585, 0.0757, 0.9376], ["F", "4e", 0.3654, 0.5564, 0.0863], ["F", "4e", 0.3599, 0.2058, 0.1292], ["F", "4e", 0.4006, 0.7208, 0.5431], ["F", "4e", 0.4095, 0.5108, 0.6644], ["F", "4e", 0.4192, 0.6188, 0.8807]], "relaxed_in": "r²SCAN+rVV10", "starting_structure": "a measured one from the Crystallography Open Database"}, "values": {"sites": {"Sb1": {"Vzz_1e21_V_per_m2": -46.3, "asymmetry": 0.21, "Vzz_axis": "towards a neighbouring F", "isotope": "121Sb", "quadrupole_coupling_size_MHz": 608, "highest_NQR_line_MHz": 181}, "Sb2": {"Vzz_1e21_V_per_m2": -7.18, "asymmetry": 0.83, "Vzz_axis": "towards a neighbouring F", "isotope": "121Sb", "quadrupole_coupling_size_MHz": 94.2, "highest_NQR_line_MHz": 25.6}, "Sb3": {"Vzz_1e21_V_per_m2": -5.48, "asymmetry": 0.44, "Vzz_axis": "towards a neighbouring F", "isotope": "121Sb", "quadrupole_coupling_size_MHz": 71.9, "highest_NQR_line_MHz": 20.8}, "Sb4": {"Vzz_1e21_V_per_m2": -38.0, "asymmetry": 0.26, "Vzz_axis": "at 31° to its shortest bond (to F)", "isotope": "121Sb", "quadrupole_coupling_size_MHz": 498, "highest_NQR_line_MHz": 148}, "F1": {"Vzz_1e21_V_per_m2": 16.1, "asymmetry": 0.21}, "F2": {"Vzz_1e21_V_per_m2": 16.8, "asymmetry": 0.04}, "F3": {"Vzz_1e21_V_per_m2": 17.6, "asymmetry": 0.02}, "F4": {"Vzz_1e21_V_per_m2": 17.1, "asymmetry": 0.06}, "F5": {"Vzz_1e21_V_per_m2": 13.8, "asymmetry": 0.12}, "F6": {"Vzz_1e21_V_per_m2": 16.4, "asymmetry": 0.12}, "F7": {"Vzz_1e21_V_per_m2": 14.8, "asymmetry": 0.17}, "F8": {"Vzz_1e21_V_per_m2": 16.5, "asymmetry": 0.02}, "F9": {"Vzz_1e21_V_per_m2": 13.1, "asymmetry": 0.03}, "F10": {"Vzz_1e21_V_per_m2": 13.0, "asymmetry": 0.16}, "F11": {"Vzz_1e21_V_per_m2": 16.1, "asymmetry": 0.13}, "F12": {"Vzz_1e21_V_per_m2": 16.2, "asymmetry": 0.11}, "F13": {"Vzz_1e21_V_per_m2": 16.1, "asymmetry": 0.1}, "F14": {"Vzz_1e21_V_per_m2": 16.6, "asymmetry": 0.07}, "F15": {"Vzz_1e21_V_per_m2": 16.9, "asymmetry": 0.05}, "F16": {"Vzz_1e21_V_per_m2": 17.1, "asymmetry": 0.01}}}, "ground_state": {"method": "r²SCAN+rVV10", "program": "dft", "energy_above_hull_meV_per_atom": 0, "magnetic_order": "none"}, "notes_on_the_results": {"notes": ["By Löwdin's projections, Sb1's p orbital along the axis of Vzz holds 0.56 electrons, and the two across it 0.39 each on average; Sb2's p orbital along the axis of Vzz holds 0.48 electrons, and the two across it 0.49 each on average; Sb4's p orbital along the axis of Vzz holds 0.59 electrons, and the two across it 0.40 each on average. These counts move charge from anions to cations, so they compare only between sites with like neighbours, and to about 0.03 electron. In our tests an imbalance of under 0.2 electron followed the gradient poorly.", "Where the asymmetry is near 1, Vzz's sign and axis say little."]}, "run_times": {"this_property": ["r²SCAN+rVV10 single point with electric field gradients (80 atoms, 36 k-points): 56 s on 16 vCPUs (AMD EPYC).", "r²SCAN+rVV10 single point (80 atoms, 36 k-points): 1.8 min on 16 vCPUs (AMD EPYC).", "Together these used 44 vCPU-minutes."]}}